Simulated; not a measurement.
{"formula": "LiLa4AgO8", "space_group": "Cmmm", "property": "band gap", "method": {"name": "HSE06, without phonons or spin–orbit coupling, but for the values that name the coupling", "program": "dft", "known_error": "In our one test on a compound with trivalent Cu, Ag or Au, the mixed-valent AgO, HSE06's gap was a few tenths of an eV narrower than the measured one, though it often overstates other metals' gaps between d levels."}, "notes": ["HSE06's band edges were sought on its k-mesh, at points where the ground state's bands lie at or near their edges, and where its own levels pointed to a narrower gap. So a place that symmetry doesn't fix is usually taken from those bands, and is only rough.", "Coordinates of k are in the reciprocal axes of the conventional cell."], "structure": {"cell": {"a": 5.754, "b": 12.448, "c": 5.754}, "sites": [["Li", "2a", 0, 0, 0], ["Ag", "2c", 0.5, 0, 0.5], ["La", "4i", 0, 0.3513, 0], ["La", "4j", 0, 0.149, 0.5], ["O", "8m", 0.25, 0.25, 0.2496], ["O", "8o", 0.2529, 0, 0.253]], "relaxed_in": "r²SCAN", "starting_structure": "a calculated one, made by putting other elements into a structure from the Materials Project or the Crystallography Open Database and relaxing it with the learned potential PET-OMat"}, "values": {"band_gap_eV": 2.15, "gap_type": "indirect", "valence_top_at": "zone-boundary point k = (0, 0, 0.5)", "conduction_bottom_at": "zone-boundary point k = (0.5, 0.5, 0.5)", "least_direct_gap_eV": 2.4, "least_direct_gap_at": "near k = (0.56, 0.02, 0.45)", "band_gap_with_spin_orbit_eV": 2.16}, "ground_state": {"method": "r²SCAN", "program": "dft", "energy_above_hull_meV_per_atom": 0, "band_gap_eV": 1.13, "magnetic_order": "none"}, "notes_on_the_results": {"notes": ["The gap with spin–orbit coupling is HSE06's, plus the 0.01 eV that the coupling adds to the gap in r²SCAN on this structure.", "In hindsight, the test on AgO probably shows no error of HSE06's."]}, "run_times": {"this_property": ["HSE06 single point with band energies (14 atoms, 90 k-points, bands at 6 k-points): 41 s on 16 vCPUs (Intel Xeon).", "r²SCAN+SOC single point with band energies (14 atoms, 48 k-points, with a search for the band edges over many further k-points): 21 s on 16 vCPUs (Intel Xeon).", "Together these used 17 vCPU-minutes.", "Of these, the runs added for a study of the band edges with spin–orbit coupling (methods run: r²SCAN+SOC) used 5.6 vCPU-minutes.", "A calculation may also rest on runs that weren't added for it."]}}